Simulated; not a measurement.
{"formula": "CsAu(N3)4", "space_group": "C2/c", "property": "orbital make-up of the electronic states", "method": {"name": "r²SCAN, with Löwdin's projections of the states", "program": "our DFT code", "known_error": "In our tests on 61 crystals, our DFT code and VASP agreed within 0.05 eV on a centre and 1 point on a share nine times in ten, but another choice of orbitals often changes a share by 10 to 60% of itself, and typically moves a centre by 0.1 eV, or by 0.3 for an early metal's d and 0.7 for a metal's p."}, "notes": ["Our DFT code projects the states on free atoms' orbitals, made orthogonal by Löwdin's method, and our own script averages over energy, so counts and shares are approximate.", "A shell's centre is the mean energy of the middle 80% of its filled states, over all its element's atoms, and its marks are the means around their 10% and 90% points. Its count includes its share of the bonds, so a formally empty shell has one too.", "What a shell has below the lowest energy that is counted, as in the 2s bands of N, O and F, is left out, so its count can be short.", "Energies are from the valence-band top, and states are counted down to −12 eV, or −17 for Cs 5p. A shell may have gaps between its marks, so its centre is a mean and needn't be a level. Weight in a distant band can pull a mark far out, and the centre too.", "The shares of the highest filled and the lowest empty state are means over any states that are degenerate with them. Those within 0.3 eV can differ, since a flatter band nearby can outweigh that state.", "The rest of the states lies in shells that aren't named, such as most elements' outer s, or in no orbital, as between the atoms. Most metals' empty p shells aren't projected on, so their neighbours' counts and shares take in part of that weight.", "The empty d shell of Cs isn't projected on, so the other atoms' shares take in part of that weight.", "These states are calculated without spin–orbit coupling, which would split Au 5d and Cs 5p.", "The remaining notes are on the crystal's structure and ground state.", "r²SCAN makes azides too stable beside N₂. So an azide can seem stable though the real one would release energy by giving off N₂.", "The gap in r²SCAN is typically 20 to 30% too narrow, by our tests."], "structure": {"cell": {"a": 10.355, "b": 11.045, "c": 8.45, "beta": 92.92}, "sites": [["Cs", "4e", 0, 0.0808, 0.25], ["Au", "4e", 0, 0.4895, 0.25], ["N", "8f", 0.0924, 0.1884, 0.6035], ["N", "8f", 0.1055, 0.2881, 0.6384], ["N", "8f", 0.1147, 0.3505, 0.175], ["N", "8f", 0.1328, 0.3917, 0.6714], ["N", "8f", 0.202, 0.1024, 0.9661], ["N", "8f", 0.2079, 0.3781, 0.1028]], "relaxed_in": "r²SCAN", "starting_structure": "a calculated one from the Materials Project"}, "values": {"filled_shells": {"Cs 5p": {"electrons_per_atom": 6.0, "centre_eV": -6.38, "lower_mark_eV": -7.2, "upper_mark_eV": -5.2}, "Au 5d": {"electrons_per_atom": 9.1, "centre_eV": -3.96, "lower_mark_eV": -8.2, "upper_mark_eV": -2.0}, "N 2p": {"electrons_per_atom": 3.2, "centre_eV": -4.66, "lower_mark_eV": -7.9, "upper_mark_eV": -0.4}}, "shares_within_0.3_eV_of_the_valence_band_top_percent": {"N 2p": 88, "Au 5d": 10, "the rest": 1}, "shares_within_0.3_eV_of_the_conduction_band_bottom_percent": {"N 2p": 65, "Au 5d": 26, "the rest": 9}, "shares_of_the_highest_filled_state_percent": {"N 2p": 89, "Au 5d": 10, "the rest": 1}, "shares_of_the_lowest_empty_state_percent": {"N 2p": 64, "Au 5d": 27, "the rest": 9}}, "ground_state": {"method": "r²SCAN", "program": "our DFT code", "energy_above_hull_meV_per_atom": 561, "magnetic_order": "none"}, "notes_on_the_results": {"notes": ["The highest energy at which Cs 5p holds most of the states is −6.35 eV, with no empty range between that and the next filled states."]}, "run_times": {"this_property": ["Our DFT code, r²SCAN single point with density of states (28 atoms, 48 k-points, 448-point k-mesh for the density of states): 58 s on 16 vCPUs (AMD EPYC)."]}}